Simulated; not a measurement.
{"fragment": "Zr(CH3)CpCl2", "formula": "ZrC6H8Cl2", "abbreviations": {"Cp": "cyclopentadienyl, C5H5"}, "face": "D0₂₃-ZrAl₃(110)", "about": "Part of a network of reactions for the thermal atomic layer deposition of ZrAl3 on itself. The slab was cut from the crystal at rev-vdW-DF2's lattice (a = 4.007, c = 17.296 Å), and is 8.6 Å thick, with its lowest 57% of atoms held and Al outermost. In rev-vdW-DF2 it had the lowest surface energy of 26 endings of 5 low-index faces that aren't polar, each in its smallest cell, at chemical potentials midway between those of the film's equilibria with its two neighbouring solids. In rev-vdW-DF2's tests of this slab with Cl, CO and an adatom, a finer k-mesh than the energies' moved an energy of adsorption by up to 0.03 eV (1.9%), a wider cell (where the site was the same) by 0.01 eV (0.7%), and more held layers by 0.05 eV (3.6%), where the percentages are of those energies' mean size. The film is taken to be this form of the crystal, though it may grow in another, or be amorphous.", "method": "Plane-wave PAW DFT. rev-vdW-DF2 made the structures and vibrations, from starts that learned potentials proposed, and r²SCAN+rVV10, optB88-vdW and RPBE are single points on those structures. optB88-vdW is close kin to rev-vdW-DF2, so their agreement shows little, and RPBE has no dispersion, so it binds large fragments too weakly. A star marks what is adsorbed. Each fragment is alone in its cell on a clean face, where a film that grows is crowded and rough. Energies are electronic, with no zero-point energy unless they say so. The slab is Al66Zr18, with its lowest 48 atoms held, in a cell of 1.47 nm² by 27.5 Å, with a dipole correction. Its k-mesh is 2×2 shifted for structures and 3×3 shifted for energies, which are extrapolated from a Gaussian smearing of 0.2 eV. Each energy had a search for lower electronic states. rev-vdW-DF2's also tested for a magnet, and the other methods have spin only where it found one. Free molecules and solids were relaxed in rev-vdW-DF2 too, in cells and meshes of their own, and each method has one cutoff for them and the slab. Atoms count as bonded within 1.22 times the sum of their covalent radii plus 0.1 Å, and hollows of different stacking aren't told apart. Wavenumbers are with the slab held still, so by the reduced mass the stretch of a bond to one of its atoms is too low, by up to about half where that atom is much the lighter.", "search": "The learned potential PET-MAD relaxed 112 starts, which were made by docking it at random sites. It then tried 96 changes to the lowest. Another learned potential relaxed 144 more starts. DFT relaxed 5 of the proposed structures.", "known_errors": ["Against 9 binding energies of H, O and small molecules on Ru, Rh and Ir, derived from measurements, the mean absolute error was 0.33 eV (29% of the mean size) in rev-vdW-DF2, 0.49 (43%) in r²SCAN+rVV10, 0.33 (29%) in optB88-vdW and 0.29 (25%) in RPBE. In rev-vdW-DF2, all of them were too strong. RPBE's error is mostly that of NH₃ and two alkanes, which it binds too weakly or not at all. In rev-vdW-DF2, 7 differences between them of over 0.2 eV (0.61 on average) were 25% off, and 100% had the right sign. So rev-vdW-DF2 missed our pass mark (0.2 eV and 25%, with differences under 50% off and 85% right in sign). Trends between faces are barely tested. No measured case had a halogen, a precursor or a large ligand, or was on Mo or a compound.", "In all 26 whole reactions that were checked against tabulated enthalpies (of metal halides, carbonyls and RuO₄), all four methods put the way from the gaseous precursor to the film too far uphill, by a mean 1.6 to 1.9 eV a molecule (47% to 57% of the mean size). Their spread doesn't show this error, and how it's shared among the steps is unknown.", "A random 75 early fragments were searched again, about three times as hard and from another seed. In rev-vdW-DF2 that found a state over 0.1 eV lower (3% of a mean formation energy) in 6 of them, by at most 0.8 eV. The larger ones among them had had about 50 to 65 starts on PET-MAD, where later ones have 112."], "first_starts_that_became_something_else_on_PET-MAD": {"Zr(CH3)CpCl* + Cl*": 6, "ZrCpCl2* + CH3*": 1}, "formation_energy_eV": {"reaction": "Zr(solid) + 6 CH4(g) + 2 HCl(g) → Zr(CH3)CpCl2* + 9 H2(g)", "rev-vdW-DF2": 0.84, "r²SCAN+rVV10": 1.18, "optB88-vdW": 0.61, "RPBE": 3.19, "range": "2.58 eV, 177% of their mean size (0.57 eV without RPBE)", "signs": "agree"}, "in_rev-vdW-DF2": {"bonded": "Zr to 4 Al and 1 Zr; C to 1 Al; Cl to 1 Al (×2)", "bonds_to_the_slab_Å": {"Zr1–Al(s)": [2.94, 3.19, 3.29, 3.48], "Zr1–Zr(s)": [3.28], "C2–Al(s)": [2.08], "Cl16–Al(s)": [2.39], "Cl17–Al(s)": [2.32]}, "own_bonds_Å": {"Zr1–C2": 2.74, "Zr1–C6": 2.57, "Zr1–C8": 2.56, "C6–C8": 1.41, "Zr1–C10": 2.54, "C8–C10": 1.43, "Zr1–C12": 2.56, "C10–C12": 1.42, "Zr1–C14": 2.56, "C6–C14": 1.42, "C12–C14": 1.41, "Zr1–Cl16": 2.63, "Zr1–Cl17": 2.67}, "bader_charge_e": -1.13, "bader_charges_e": {"Zr1": 1.63, "C2": -0.73, "C6": -0.13, "C8": -0.17, "C10": -0.19, "C12": -0.11, "C14": -0.15, "Cl16": -0.78, "Cl17": -0.8}, "work_function_eV": {"clean": 4.21, "with_it": 3.86}, "d_band_centre_of_the_bonded_atoms_when_clean_eV": 1.24, "largest_move_of_a_slab_atom_Å": 0.14, "poses_and_their_eV_above_it_on_the_structures_mesh": [["Zr to 4 Al and 1 Zr; C to 1 Al; Cl to 1 Al (×2)", 0.0], ["Zr to 4 Al and 1 Zr; C to 1 Al; Cl to 1 Al (×2)", 0.04], ["Zr to 4 Al and 1 Zr; C to 1 Al; Cl to 1 Al (×2)", 0.18]], "structure_Å": "Zr1 0.00 0.00 1.81; C2 -2.46 1.17 2.17; H3 -3.39 0.64 2.41; H4 -2.68 2.24 2.03; H5 -1.84 1.15 3.07; C6 -1.51 -1.31 3.43; H7 -2.56 -1.06 3.49; C8 -0.94 -2.26 2.55; H9 -1.51 -2.86 1.84; C10 0.46 -2.30 2.79; H11 1.17 -3.00 2.34; C12 0.75 -1.38 3.84; H13 1.73 -1.19 4.26; C14 -0.46 -0.74 4.21; H15 -0.57 0.02 4.98; Cl16 0.30 2.54 2.41; Cl17 2.64 0.21 2.10; Zr(s) 0.21 0.36 -1.45; Al(s) -0.17 2.79 0.07; Al(s) -2.25 0.85 0.12; Al(s) 2.85 -0.15 -0.18; Al(s) 0.83 -2.24 -0.31"}, "run_times": ["a search for a fragment's poses with the learned potential PET-MAD (101 atoms): 1,360 s on 16 vCPUs (Intel Xeon).", "relaxations with a learned potential, and not DFT (101 atoms): 20 s on one shared H100.", "rev-vdW-DF2 relaxation of a slab, 6 runs (84 to 101 atoms): 34 to 761 s each on 16 vCPUs (AMD EPYC, Intel Xeon).", "rev-vdW-DF2 single point on a slab, with a search for lower electronic states, 3 runs (84 to 101 atoms): 20 to 987 s each on 16 vCPUs (AMD EPYC, Intel Xeon).", "r²SCAN+rVV10 single point on a slab, with a search for lower electronic states, 2 runs (84 to 101 atoms): 112 to 494 s each on 16 vCPUs (AMD EPYC, Intel Xeon).", "optB88-vdW single point on a slab, with a search for lower electronic states, 2 runs (84 to 101 atoms): 71 to 124 s each on 16 vCPUs (AMD EPYC, Intel Xeon).", "RPBE single point on a slab, with a search for lower electronic states, 2 runs (84 to 101 atoms): 30 to 37 s each on 16 vCPUs (AMD EPYC).", "rev-vdW-DF2 force constants of an adsorbate by finite differences in the DFT code, 3 runs (101 atoms): 441 to 856 s each on 16 vCPUs (AMD EPYC, Intel Xeon)."]}